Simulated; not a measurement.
{"property": "formation energy and charge levels of a defect in a 2D semiconductor or insulator", "host": "monolayer PtSe₂ (1T)", "formula": "PtSe2", "defect": "Re on a site of Pt", "symbol": "Re_Pt", "series": ["Atoms on a site of Pt, in monolayer PtSe₂, with what is put in changing", "Monolayers with Re on the site of a cation, with the host changing"], "method": "Plane-wave PAW DFT in our DFT code, on a free-standing monolayer that repeats only in its plane, with no symmetry and no vibrations. r²SCAN+rVV10 made 64 rough relaxations in a cell of 36 sites at one k-point, from different sites, remade bonds, random moves and net spins, and from the lowest neutral shapes among 120 relaxations in the learned potential PET-MAD and in another. r²SCAN+rVV10 relaxed the lowest few at each charge in the main cell of 75 sites at Γ, and HSE06, which has no dispersion here, relaxed the lowest few of those, and each charge's shape at the next. r²SCAN+rVV10 also tried HSE06's lowest. rev-vdW-DF2 relaxed only r²SCAN+rVV10's lowest, or failing that HSE06's. Each of these three functionals has its own lattice, which is held. Forces were brought under 0.025 eV/Å. The charges from −2 to +2 were tried. The screened hybrid is a single point on HSE06's structure. It is r²SCAN with a share of exact exchange that follows the sheet's calculated screening, from 6% at short range to 100% at long range. Spin–orbit coupling is only in the values that name it, which are single points with any moment along the normal. Each listed charge's lowest state in the main cell was tested by our DFT code's search for lower electronic states. A charged cell is corrected to a lone defect by our own form of the dielectric-slab correction (after Komsa and others, Phys. Rev. X 4, 031044), with r²SCAN+rVV10's static polarisabilities and the far atoms' potentials.", "lab_check_and_known_error": "This kind missed its lab check for levels, sites and ionisation energies, and passed it for the type of doping. The levels were measured by tunnelling in Mo and W dichalcogenides on substrates, while these sheets are free, and are themselves uncertain by 0.1 to 0.35 eV. With spin–orbit shifts added, HSE06's one-electron levels missed 21 measured depths by 0.30 eV on average (14% of the gap, against a mark of 10%), mostly by being shallower, and ordered 87% of clearly different pairs rightly. Its charge transition levels missed 12 by 0.29 eV (15%), the screened hybrid's by 0.27 (14%), and both ordered only 55% rightly. HSE06 had the measured type of doping in 24 of 26 cases, and the site, shape or spin in 10 of 14, some of them measured on thicker crystals, and two hosts' ionisation energies missed by 3% on average. Before doubtful measurements were set aside those were 25 of 29, 10 of 15 and, for three hosts, 6%. No formation energy was checked against a measurement. In r²SCAN+rVV10, and mostly in Mo and W dichalcogenides, a cell about twice as large moved formation energies and levels by 0.02 eV on average (under 1% of the mean energy or gap), though a shallow carrier's can move by 0.2. In that functional VASP repeated 49 formation energies to 0.02 eV on average (0.7% of their mean size), and 99 levels to under 0.01 eV (0.3% of the gap). In 59 cases from across this kind, a search with three times the starts found an HSE06 state that was over 0.1 eV lower (4% of a typical gap) at 10 of 195 charges, by up to 0.85 eV, though at none in a Mo or W dichalcogenide.", "definitions": "A defect counts as named while its guests stay near their sites and no other atom leaves its own by most of a bond. Other defects of the same atoms, such as swaps, weren't searched in full. Charge transition levels are thermodynamic, between the lowest shapes and spins found at each charge, and include the weakly screened energy of charging a sheet in vacuum. Of the band gaps, only the screened hybrid's and G₀W₀'s have that energy too, so a level just beyond another method's edge (a negative depth) can be inside a free sheet's gap. The screened hybrid's depths can be a few tenths of an eV too large, as its gap is mostly wider than G₀W₀'s and lacks spin–orbit coupling. A substrate or a dielectric would narrow the gap, and make donors and acceptors shallower. A carrier spreads over the cell if its mean weight on the outer half of the atoms is over 60% of that on all. A charge that is only such a carrier isn't counted, and a method that doesn't hold a charge has no value for its levels. A defect that is positive at mid-gap acts as a donor, and one that is negative as an acceptor, while a neutral one may still be a deep trap. There two charges are given where a level lies within 0.1 eV, and a neutral defect's spread carrier counts as given up. The screening length is 2π times the in-plane polarisability. One-electron levels are Kohn–Sham eigenvalues above that method's valence band, aligned by the far atoms with no charge correction. They're among the ten bands on either side of the last filled one, less those that spread over the cell. Without spin or spin–orbit coupling each holds two electrons. HSE06's solid reservoirs have r²SCAN+rVV10's cells, which are scaled to its own minimum unless they hold layers, chains or molecules. In a limit that is rich in one of the host's elements, the monolayer sets the other's, and no further compound is considered. A method in which the monolayer is unstable against its elements has no such limits. Heights count from the bent sheet, and nearest atoms are in Å from the defect's middle, with z along the normal. Moments are Hirshfeld's. A small v is a vacancy.", "notes": ["HSE06 suits metals poorly, so its formation energies that rest on metallic Pt are less sure, though the levels don't rest on that. In HSE06, r²SCAN+rVV10 and rev-vdW-DF2 that metal has a cohesion of about 4.9, 6.1 and 5.9 eV an atom.", "HSE06 suits metals poorly, so its formation energies that rest on metallic Re are less sure, though the levels don't rest on that. In HSE06, r²SCAN+rVV10 and rev-vdW-DF2 that metal has a cohesion of about 6.8, 8.0 and 8.1 eV an atom.", "In HSE06 the level to the charge +2 lies well inside the valence band, and isn't listed.", "In HSE06 the level to the charge -2 lies well inside the conduction band, and isn't listed.", "In HSE06 the charge -1 is stable over less than 0.15 eV, which is within the method's error."], "host_values": {"lattice_constants_Å": {"HSE06": [3.692], "r²SCAN+rVV10": [3.684], "rev-vdW-DF2": [3.719]}, "bonds_in_HSE06_Å": {"Pt–Se": [2.5]}, "band_gap_eV": {"HSE06": 1.98, "screened hybrid": 2.47, "r²SCAN+rVV10": 1.57, "rev-vdW-DF2": 1.3, "r²SCAN+rVV10 with spin–orbit coupling": 1.4, "G₀W₀ from r²SCAN, on HSE06's structure": 2.35}, "valence_band_from_the_vacuum_eV": {"HSE06": -6.13, "screened hybrid": -6.44, "r²SCAN+rVV10": -5.95, "rev-vdW-DF2": -5.86, "r²SCAN+rVV10 with spin–orbit coupling": -5.75}, "static_screening_length_in_r²SCAN+rVV10_Å": 45.9, "formation_energy_eV_per_formula_unit": {"HSE06": -1.55, "r²SCAN+rVV10": -1.06, "rev-vdW-DF2": -0.88}}, "formation_energy_when_neutral_eV": {"from hcp Re and fcc Pt": {"HSE06": 1.34, "r²SCAN+rVV10": 1.35, "rev-vdW-DF2": 1.74}, "on the two limits": "They are lower bounds, since a guest's own compounds with the host's elements may form first, which can raise them by several eV.", "Pt-rich, with Re from hcp Re": {"HSE06": 1.34, "r²SCAN+rVV10": 1.35, "rev-vdW-DF2": 1.74}, "Se-rich, with Re from hcp Re": {"HSE06": -0.21, "r²SCAN+rVV10": 0.29, "rev-vdW-DF2": 0.86}}, "charge_with_the_Fermi_level_at_mid_gap": {"HSE06": "0", "screened hybrid": "0", "r²SCAN+rVV10": "0", "rev-vdW-DF2": "0"}, "charges_stable_within_the_gap": {"HSE06": [0, -1], "screened hybrid": [1, 0, -1]}, "charge_transition_levels": [{"transition": "(+1/0)", "from_the_vacuum_eV": {"HSE06": -6.16, "screened hybrid": -6.1, "r²SCAN+rVV10": -5.98, "rev-vdW-DF2": -5.73, "r²SCAN+rVV10 with spin–orbit coupling": -5.97}, "above_the_valence_band_eV": {"HSE06": -0.02, "screened hybrid": 0.34, "r²SCAN+rVV10": -0.03, "rev-vdW-DF2": 0.13, "r²SCAN+rVV10 with spin–orbit coupling": -0.22}, "below_the_conduction_band_eV": {"HSE06": 2.0, "screened hybrid": 2.13, "r²SCAN+rVV10": 1.6, "rev-vdW-DF2": 1.17, "r²SCAN+rVV10 with spin–orbit coupling": 1.61}}, {"transition": "(0/-1)", "from_the_vacuum_eV": {"HSE06": -4.21, "screened hybrid": -4.24, "r²SCAN+rVV10": -4.26, "rev-vdW-DF2": -4.49, "r²SCAN+rVV10 with spin–orbit coupling": -4.27}, "above_the_valence_band_eV": {"HSE06": 1.92, "screened hybrid": 2.2, "r²SCAN+rVV10": 1.69, "rev-vdW-DF2": 1.37, "r²SCAN+rVV10 with spin–orbit coupling": 1.48}, "below_the_conduction_band_eV": {"HSE06": 0.06, "screened hybrid": 0.27, "r²SCAN+rVV10": -0.11, "rev-vdW-DF2": -0.07, "r²SCAN+rVV10 with spin–orbit coupling": -0.08}}], "agreement_of_the_methods": "HSE06, r²SCAN+rVV10 and rev-vdW-DF2 agree on the sign of the formation energy from the elements, and span 0.40 eV, or 23% of the largest. HSE06, screened hybrid, r²SCAN+rVV10 and rev-vdW-DF2 agree on its charge at mid-gap. From the vacuum, the 4 functionals' (+1/0) levels span 0.43 eV, or 22% of HSE06's gap. From the vacuum, the 4 functionals' (0/-1) levels span 0.28 eV, or 14% of HSE06's gap.", "states": [{"charge": 1, "method": "HSE06", "net_spin_μB": 2, "structure": "One Re lies 0.35 Å sideways from a site of Pt, with 6 Se at 2.44 (×2), 2.56 (×2) and 2.63 (×2) Å and 1 Pt at 3.18 Å.", "largest_moments_μB": ["Re 1.65", "Se 0.06", "Se 0.06"], "Bader_charges_e": ["Re +1.08"], "one_electron_levels_in_the_gap_eV": {"HSE06": ["1.13: up, empty, 52% on Se, 34% on Re, 14% on Pt", "1.75: up, empty, 63% on Se, 34% on Pt", "1.47: down, empty, 42% on Re, 37% on Se, 21% on Pt", "1.54: down, empty, 42% on Re, 40% on Se, 18% on Pt", "1.75 (×2): down, empty, 54% on Se, 28% on Pt, 18% on Re"], "r²SCAN+rVV10 with spin–orbit coupling": ["0.58: empty", "0.78: empty", "0.95: empty", "1.12 (×2): empty", "1.16: empty", "1.36: empty"]}, "charge_correction_eV": 0.73, "nearest_atoms": ["Re 0.00 0.00 0.00", "Se 2.07 1.02 -1.26", "Se 2.07 -1.02 1.27", "Se -1.50 -1.18 1.52", "Se -1.50 1.19 -1.52", "Se 0.27 -2.15 -1.35", "Se 0.27 2.16 1.35", "Pt -3.18 0.00 0.00", "Pt -1.50 -3.24 0.05", "Pt -1.50 3.25 -0.06", "Pt 3.97 0.00 0.00", "Pt 2.15 3.18 0.01", "Pt 2.15 -3.18 -0.01"], "next_states_found": [{"higher_by_eV": {"HSE06": 0.21}, "net_spin_μB": 0, "structure": "One Re lies 0.15 Å along the normal and 0.51 Å sideways from a site of Pt, with 6 Se at 2.36, 2.47 (×2), 2.58 (×2) and 2.77 Å and 2 Pt at 3.16 Å."}]}, {"charge": 0, "method": "HSE06", "net_spin_μB": 3, "structure": "One Re lies on a site of Pt, with 6 Se at 2.55 Å.", "largest_moments_μB": ["Re 2.34"], "Bader_charges_e": ["Re +1.14"], "one_electron_levels_in_the_gap_eV": {"HSE06": ["1.82: down, empty, 44% on Se, 31% on Pt, 25% on Re", "1.85 (×2): down, empty, 47% on Se, 27% on Pt, 26% on Re"], "r²SCAN+rVV10 with spin–orbit coupling": ["1.12: empty", "1.20: empty", "1.29: empty"]}, "nearest_atoms": ["Re 0.00 0.00 0.00", "Se 0.00 2.17 1.35", "Se 1.87 1.08 -1.36", "Se 1.87 -1.08 1.36", "Se -1.88 -1.08 1.36", "Se 0.00 -2.16 -1.36", "Se -1.87 1.08 -1.36", "Pt 1.85 -3.20 0.00", "Pt -1.85 -3.20 0.00", "Pt -1.85 3.20 0.00", "Pt 3.69 0.00 0.00", "Pt 1.85 3.20 0.00", "Pt -3.69 0.00 0.00"]}, {"charge": -1, "method": "HSE06", "net_spin_μB": 2, "structure": "One Re lies on a site of Pt, with 6 Se at 2.54 Å.", "largest_moments_μB": ["Re 1.69"], "Bader_charges_e": ["Re +0.97"], "one_electron_levels_in_the_gap_eV": {"HSE06": ["0.11: up, filled, 87% on Se, 11% on Pt", "0.16: up, filled, 46% on Se, 37% on Re, 17% on Pt", "0.22: up, filled, 54% on Se, 32% on Re, 14% on Pt", "0.51: up, filled, 45% on Re, 41% on Se, 14% on Pt", "0.12: down, filled, 88% on Se, 11% on Pt", "1.24: down, filled, 47% on Re, 35% on Se, 18% on Pt"], "r²SCAN+rVV10 with spin–orbit coupling": ["0.12 (×3): filled", "0.19: filled", "0.44: filled", "1.11: filled", "1.31: empty"]}, "charge_correction_eV": 0.76, "nearest_atoms": ["Re 0.00 0.00 0.00", "Se 1.87 1.12 -1.31", "Se -0.03 -2.17 -1.31", "Se 0.03 2.18 1.31", "Se -1.87 -1.11 1.31", "Se -1.87 1.08 -1.35", "Se 1.87 -1.08 1.36", "Pt 1.83 -3.19 0.01", "Pt 3.68 0.01 0.01", "Pt -1.84 3.20 -0.01", "Pt -3.69 -0.01 -0.01", "Pt 1.86 3.23 0.00", "Pt -1.87 -3.23 0.00"]}], "run_times": ["r²SCAN+rVV10 single point in our DFT code (36 atoms): 16 s on 4 vCPUs (AMD EPYC).", "r²SCAN+rVV10 rough relaxations of the search, up to eight in turn, in our DFT code, 20 runs (36 atoms): 43 to 891 s each on 4 vCPUs (AMD EPYC, Intel Xeon).", "relaxations with a learned potential, and not DFT (36 atoms): 8 s on one shared H100.", "relaxations with the learned potential PET-MAD, and not DFT (36 atoms): 92 s on 16 vCPUs (AMD EPYC).", "r²SCAN+rVV10 single point in our DFT code, 7 runs (75 atoms): 33 to 153 s each on 16 vCPUs (AMD EPYC, Intel Xeon).", "r²SCAN+rVV10 relaxation in our DFT code, 7 runs (75 atoms): 66 to 223 s each on 16 vCPUs (AMD EPYC, Intel Xeon).", "HSE06 single point in our DFT code (75 atoms): 15 s on one H200.", "HSE06 relaxation in our DFT code, 7 runs (75 atoms): 96 to 2,044 s each on 16 vCPUs (AMD EPYC, Intel Xeon).", "HSE06 relaxation in our DFT code, 3 runs (75 atoms): 13 to 25 s each on one H200.", "HSE06 search for a lower electronic state in our DFT code, 2 runs (75 atoms): 36 to 97 s each on one H100.", "r²SCAN+rVV10 search for a lower electronic state in our DFT code, 6 runs (75 atoms): 125 to 1,460 s each on 16 vCPUs (AMD EPYC, Intel Xeon).", "screened hybrid single point in our DFT code (75 atoms): 23 s on one H200.", "screened hybrid single point with a search for a lower electronic state in our DFT code, 2 runs (75 atoms): 101 to 125 s each on one H100.", "rev-vdW-DF2 single point in our DFT code (75 atoms): 21 s on 16 vCPUs (AMD EPYC).", "rev-vdW-DF2 relaxation with a search for a lower electronic state in our DFT code, 5 runs (75 atoms): 131 to 465 s each on 16 vCPUs (Intel Xeon).", "r²SCAN+rVV10 spin–orbit single point in our DFT code (75 atoms): 12 s on one H100.", "r²SCAN+rVV10 spin–orbit single point with a search for a lower electronic state in our DFT code (75 atoms): 710 s on 32 vCPUs (Intel Xeon).", "HSE06 search for a lower electronic state in our DFT code, 3 runs (75 atoms): 21 to 58 s each on one H200.", "screened hybrid single point with a search for a lower electronic state in our DFT code, 3 runs (75 atoms): 70 to 130 s each on one H200.", "r²SCAN+rVV10 spin–orbit single point with a search for a lower electronic state in our DFT code, 3 runs (75 atoms): 27 to 39 s each on one H200.", "HSE06 search for a lower electronic state in our DFT code (75 atoms): 1,472 s on 32 vCPUs (Intel Xeon).", "r²SCAN+rVV10 spin–orbit single point with a search for a lower electronic state in our DFT code (75 atoms): 43 s on one H100."]}